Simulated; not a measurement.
{"material": "amorphous Al₀.₈Ta₀.₂O₁.₇ on Ga₂AsP", "family": "amorphous insulators on silicon, germanium and other cubic channels", "design": {"channel": "Ga2AsP", "host": "Al", "guest": "Ta", "share": 0.2, "nitrogen": 0}, "what": "one periodic stack of amorphous Al₀.₈Ta₀.₂O₁.₇ and Ga₂AsP(001), with two interfaces", "formula": "Al40Ga48Ta10As20O97P20", "method": "A stack is periodic, with two abrupt interfaces on Ga₂AsP(001), and has no native oxide, interlayer, hydrogen or fixed charge. Both of the channel's faces end in Ga. The insulator has just enough extra anions to take the electrons of the faces' cut bonds. The channel is an unstrained, ordered cell of eight atoms, and not a random alloy. The insulator was melted and quenched between the faces by the learned potential PET-MAD, with every mass set to 25 u, under restraints that keep the channel whole, its back bonds free of anions, the anions apart and the film unpolarised. Then r²SCAN relaxed it for up to about eight steps at one k-point, with the channel's inner planes held, and lined up the two sides by the potentials at their atoms. The insulator's edges are medians over 6 cells of the glass alone, which PET-MAD quenched and r²SCAN relaxed. They are from PBE0 with 1/ε∞ of exact exchange, in one snapshot of PET-MAD's zero-point and 300 K vibrations. The channel's edges are HSE06's at r²SCAN's lattice, with the valence edge raised as spin–orbit coupling raises r²SCAN's. The code is our DFT code, but for the channel's lattice and spin–orbit shift and the glass's ε∞, which are VASP's.", "check_against_measurements": {"summary": "This method failed its check, against internal photoemission from one group on 12 channels and photoemission from seven groups on silicon. Between channels, a change in the insulator's conduction edge over the channel's valence edge was 0.68 eV off (root mean square), where 0.5 was allowed and predicting no change gives 0.70. A change of insulator was 0.69 eV off for electrons, against 0.64, and 0.87 for holes, against 0.92. Without silica, both were about twice as far off as predicting no change. Against internal photoemission, the conduction edges of insulators other than silica lay 0.5 eV too low on silicon, on average, and 0.5 eV too high on germanium. Barriers for holes were 0.7 eV too high on average, and Al₂O₃'s and HfO₂'s on silicon 0.9 to 2.3 eV too high. Nine of the alloy channels weren't compared, SiGe among them. The channel's gap, which the barrier for electrons subtracts, is unchecked, as are the density, the permittivity and the bonds.", "properties": {}}, "caveats": ["The potential feels no long-range field, and it sets where the ions near the interface end up, and so the interface's dipole. Melting eight pairs again in r²SCAN moved their mean barriers by up to 0.7 eV, and the standard errors leave that out.", "A stack has a gap if r²SCAN gives it over 0.3 eV at its one k-point. The others are averaged in, and the mean is unsound if they are the majority.", "By our own rule, a cell is partly crystallised if its cations' strongest Bragg peak is over half a perfect crystal's. Glassy ones have 0.15 to 0.4 of it, and some lie between.", "The hybrid's gaps of these glasses can miss those of real films by about 2 eV either way. Silica's is 9.9 eV against a measured 8.9 (Afanas'ev and Stesmans, 2000)."], "this_stack": {"electron_barrier_ev": 2.085, "hole_barrier_ev": 3.193, "r2scan_gap_at_one_k_point_ev": 2.179}, "mean_of_all_stacks": {"electron_barrier_ev": 1.848, "hole_barrier_ev": 3.433, "percent_with_a_gap": 100.0}, "partly_crystallised": false, "strongest_bragg_peak_of_the_cations": 0.254, "mean_atom_of_the_channel_faces": {"bonds_to_insulator_anions": 2.0, "bonds_to_insulator_cations": 0.25, "bonds_along_the_face": 0.0, "share_with_under_four_bonds": 0.0}, "largest_force_left_ev_angstrom": 0.109, "quench_ps": 13.8, "structure_from_learned_potential": {"lattice_angstrom": [[11.115, 0.0, 0.0], [0.0, 11.115, 0.0], [0.0, 0.0, 30.885]], "sites_fractional": [["Ga", 0.0234, 0.9962, 0.4535], ["Ga", 0.2308, 0.2334, 0.4436], ["Ga", 0.99, 0.4733, 0.4501], ["Ga", 0.2574, 0.7562, 0.4508], ["Ga", 0.4921, 0.9688, 0.4443], ["Ga", 0.7697, 0.2804, 0.4504], ["Ga", 0.53, 0.5011, 0.4499], ["Ga", 0.7382, 0.7252, 0.4497], ["P", 0.1212, 0.368, 0.4023], ["As", 0.3823, 0.1218, 0.4043], ["P", 0.131, 0.8721, 0.4047], ["As", 0.3755, 0.6139, 0.4089], ["P", 0.6359, 0.3784, 0.4017], ["As", 0.8752, 0.1169, 0.4112], ["P", 0.6332, 0.8647, 0.4048], ["As", 0.8809, 0.6203, 0.4049], ["Ga", 0.998, 0.2399, 0.3608], ["Ga", 0.2467, 0.0002, 0.3593], ["Ga", 0.0049, 0.7506, 0.3606], ["Ga", 0.2454, 0.4974, 0.3607], ["Ga", 0.5087, 0.2533, 0.3598], ["Ga", 0.7499, 0.0013, 0.3615], ["Ga", 0.5005, 0.743, 0.3612], ["Ga", 0.7498, 0.5056, 0.3582], ["P", 0.125, 0.125, 0.3149], ["As", 0.375, 0.375, 0.3149], ["P", 0.125, 0.625, 0.3149], ["As", 0.375, 0.875, 0.3149], ["P", 0.625, 0.125, 0.3149], ["As", 0.875, 0.375, 0.3149], ["P", 0.625, 0.625, 0.3149], ["As", 0.875, 0.875, 0.3149], ["Ga", 0.0044, 0.0, 0.2699], ["Ga", 0.2456, 0.25, 0.2699], ["Ga", 0.0044, 0.5, 0.2699], ["Ga", 0.2456, 0.75, 0.2699], ["Ga", 0.5044, 0.0, 0.2699], ["Ga", 0.7456, 0.25, 0.2699], ["Ga", 0.5044, 0.5, 0.2699], ["Ga", 0.7456, 0.75, 0.2699], ["P", 0.125, 0.375, 0.2249], ["As", 0.375, 0.125, 0.2249], ["P", 0.125, 0.875, 0.2249], ["As", 0.375, 0.625, 0.2249], ["P", 0.625, 0.375, 0.2249], ["As", 0.875, 0.125, 0.2249], ["P", 0.625, 0.875, 0.2249], ["As", 0.875, 0.625, 0.2249], ["Ga", 0.0044, 0.25, 0.1799], ["Ga", 0.2456, 0.0, 0.1799], ["Ga", 0.0044, 0.75, 0.1799], ["Ga", 0.2456, 0.5, 0.1799], ["Ga", 0.5044, 0.25, 0.1799], ["Ga", 0.7456, 0.0, 0.1799], ["Ga", 0.5044, 0.75, 0.1799], ["Ga", 0.7456, 0.5, 0.1799], ["P", 0.125, 0.125, 0.135], ["As", 0.375, 0.375, 0.135], ["P", 0.125, 0.625, 0.135], ["As", 0.375, 0.875, 0.135], ["P", 0.625, 0.125, 0.135], ["As", 0.875, 0.375, 0.135], ["P", 0.625, 0.625, 0.135], ["As", 0.875, 0.875, 0.135], ["Ga", 0.0058, 0.9976, 0.0892], ["Ga", 0.2489, 0.2487, 0.0913], ["Ga", 0.0064, 0.5058, 0.0918], ["Ga", 0.2473, 0.7515, 0.0875], ["Ga", 0.5058, 0.0023, 0.089], ["Ga", 0.7446, 0.2488, 0.0899], ["Ga", 0.5092, 0.5022, 0.0879], ["Ga", 0.7453, 0.7496, 0.0895], ["P", 0.1402, 0.3907, 0.05], ["As", 0.3748, 0.1281, 0.0441], ["P", 0.1242, 0.8754, 0.0399], ["As", 0.3877, 0.6374, 0.0415], ["P", 0.6348, 0.3751, 0.0423], ["As", 0.8815, 0.1309, 0.0454], ["P", 0.6368, 0.8867, 0.0439], ["As", 0.8798, 0.6257, 0.0459], ["Ga", 0.0134, 0.2731, 0.0093], ["Ga", 0.2151, 0.0385, 0.001], ["Ga", 0.9883, 0.7548, 0.9951], ["Ga", 0.2808, 0.4838, 0.0019], ["Ga", 0.496, 0.2635, 0.9996], ["Ga", 0.7845, 0.9845, 0.9989], ["Ga", 0.5102, 0.7804, 0.9974], ["Ga", 0.7943, 0.4667, 0.0008], ["Al", 0.6488, 0.3168, 0.7708], ["O", 0.3949, 0.7722, 0.872], ["O", 0.7632, 0.0293, 0.9411], ["Al", 0.1671, 0.1884, 0.9253], ["Ta", 0.6907, 0.5918, 0.8158], ["Al", 0.359, 0.3771, 0.5289], ["O", 0.4922, 0.5336, 0.9171], ["Al", 0.4448, 0.6151, 0.8702], ["Al", 0.8844, 0.344, 0.9177], ["O", 0.7395, 0.7655, 0.7902], ["O", 0.0189, 0.0816, 0.8007], ["Al", 0.1264, 0.3701, 0.575], ["O", 0.8734, 0.5953, 0.814], ["O", 0.4349, 0.1227, 0.6376], ["Al", 0.8972, 0.7386, 0.7889], ["O", 0.5187, 0.6507, 0.8217], ["Al", 0.5794, 0.1509, 0.6207], ["O", 0.0295, 0.2644, 0.9104], ["Al", 0.3426, 0.2085, 0.6692], ["O", 0.5162, 0.9211, 0.8073], ["Ta", 0.6703, 0.1692, 0.9142], ["O", 0.6306, 0.1676, 0.7885], ["Al", 0.5905, 0.3169, 0.5366], ["Al", 0.6538, 0.0847, 0.5188], ["O", 0.6693, 0.4548, 0.5479], ["Al", 0.3945, 0.9104, 0.521], ["Al", 0.3435, 0.7201, 0.705], ["O", 0.6189, 0.7159, 0.5788], ["O", 0.0102, 0.9055, 0.5049], ["O", 0.6917, 0.6086, 0.8764], ["O", 0.9205, 0.3764, 0.976], ["Al", 0.6109, 0.7737, 0.7529], ["Ta", 0.4663, 0.7145, 0.6071], ["O", 0.8592, 0.773, 0.8946], ["O", 0.155, 0.4233, 0.7076], ["Al", 0.8652, 0.9166, 0.9151], ["O", 0.1197, 0.1256, 0.472], ["O", 0.5418, 0.2121, 0.8758], ["Al", 0.9846, 0.4897, 0.8371], ["Al", 0.2769, 0.4922, 0.6812], ["O", 0.7648, 0.5637, 0.9534], ["O", 0.9023, 0.8829, 0.9726], ["O", 0.6353, 0.6113, 0.4789], ["O", 0.617, 0.1661, 0.5652], ["O", 0.6591, 0.2292, 0.4918], ["O", 0.6571, 0.8824, 0.7164], ["Al", 0.1321, 0.7022, 0.6302], ["O", 0.8202, 0.4278, 0.6453], ["O", 0.6055, 0.3017, 0.6351], ["Al", 0.6288, 0.6047, 0.9295], ["O", 0.8378, 0.6078, 0.5784], ["O", 0.0393, 0.8023, 0.8075], ["O", 0.6873, 0.0584, 0.6458], ["O", 0.9728, 0.0809, 0.6397], ["Ta", 0.3211, 0.8943, 0.9163], ["O", 0.1957, 0.7571, 0.7253], ["Ta", 0.7075, 0.6165, 0.5414], ["Al", 0.5207, 0.5093, 0.7264], ["O", 0.1153, 0.5576, 0.8648], ["Al", 0.326, 0.1646, 0.8651], ["O", 0.5189, 0.0042, 0.5046], ["Ta", 0.3824, 0.8087, 0.808], ["Ta", 0.5525, 0.0807, 0.8307], ["O", 0.3335, 0.2132, 0.7244], ["O", 0.2389, 0.5204, 0.944], ["O", 0.954, 0.0177, 0.8835], ["O", 0.8929, 0.8784, 0.6755], ["O", 0.0591, 0.3701, 0.6281], ["O", 0.5695, 0.4887, 0.6723], ["Al", 0.0423, 0.8308, 0.7052], ["O", 0.2667, 0.6675, 0.8023], ["O", 0.2101, 0.7444, 0.5072], ["O", 0.6886, 0.428, 0.8097], ["O", 0.0102, 0.6146, 0.6491], ["O", 0.7753, 0.9981, 0.5088], ["O", 0.3428, 0.4956, 0.8633], ["Al", 0.8628, 0.8857, 0.5299], ["O", 0.3931, 0.1806, 0.8142], ["O", 0.3016, 0.2737, 0.9075], ["O", 0.1888, 0.1848, 0.6537], ["O", 0.1207, 0.7149, 0.5739], ["O", 0.8375, 0.0819, 0.7307], ["O", 0.975, 0.7186, 0.7392], ["Al", 0.9869, 0.1047, 0.7439], ["O", 0.0973, 0.8409, 0.6517], ["O", 0.0405, 0.2484, 0.7301], ["O", 0.396, 0.8163, 0.5667], ["O", 0.7953, 0.7474, 0.5069], ["Al", 0.1028, 0.3738, 0.7657], ["O", 0.6777, 0.0361, 0.8667], ["O", 0.2393, 0.4636, 0.5493], ["O", 0.2506, 0.3783, 0.791], ["O", 0.3734, 0.5646, 0.7185], ["Ta", 0.7668, 0.9822, 0.6901], ["O", 0.3952, 0.3798, 0.9757], ["Ta", 0.9882, 0.1651, 0.8573], ["O", 0.4563, 0.3353, 0.5709], ["O", 0.6242, 0.6112, 0.75], ["Al", 0.3584, 0.4261, 0.9189], ["O", 0.1669, 0.1367, 0.867], ["Al", 0.1426, 0.6251, 0.9166], ["Al", 0.2299, 0.5177, 0.8235], ["Al", 0.1026, 0.9425, 0.7929], ["Al", 0.485, 0.4096, 0.6243], ["O", 0.0671, 0.966, 0.7361], ["Al", 0.1221, 0.6869, 0.7705], ["Al", 0.1053, 0.1107, 0.6125], ["O", 0.7324, 0.3153, 0.9354], ["O", 0.446, 0.7701, 0.6629], ["Al", 0.3705, 0.2852, 0.7711], ["O", 0.3914, 0.8509, 0.4675], ["Al", 0.1989, 0.1318, 0.5219], ["O", 0.2561, 0.9168, 0.8045], ["O", 0.4804, 0.408, 0.4951], ["O", 0.2891, 0.2532, 0.5017], ["O", 0.0088, 0.6479, 0.9474], ["O", 0.1302, 0.1809, 0.9821], ["Al", 0.0982, 0.297, 0.6788], ["O", 0.0234, 0.4827, 0.5597], ["O", 0.7243, 0.3356, 0.7235], ["Al", 0.9758, 0.9258, 0.6231], ["O", 0.0959, 0.5611, 0.4795], ["O", 0.443, 0.7789, 0.7493], ["O", 0.8755, 0.3819, 0.4752], ["O", 0.5646, 0.1579, 0.9615], ["O", 0.5927, 0.7401, 0.9507], ["O", 0.2577, 0.9863, 0.5261], ["O", 0.3498, 0.3722, 0.6534], ["O", 0.1056, 0.9717, 0.5845], ["O", 0.2248, 0.0269, 0.9394], ["O", 0.9057, 0.4817, 0.8887], ["O", 0.3984, 0.8769, 0.9675], ["O", 0.4441, 0.5542, 0.6001], ["O", 0.2578, 0.6313, 0.6524], ["O", 0.0119, 0.3362, 0.8167], ["Ta", 0.9346, 0.5078, 0.6145], ["Al", 0.6917, 0.3823, 0.6728], ["Al", 0.1379, 0.8642, 0.5418], ["O", 0.835, 0.2281, 0.8729], ["Al", 0.1387, 0.5994, 0.5313], ["O", 0.3922, 0.0194, 0.8779], ["O", 0.1362, 0.2116, 0.5665], ["O", 0.0878, 0.532, 0.7853], ["Al", 0.8699, 0.6259, 0.9137], ["O", 0.202, 0.7742, 0.9169], ["O", 0.5001, 0.3771, 0.7592], ["O", 0.8833, 0.8674, 0.5838]]}, "structure_after_r2scan": {"lattice_angstrom": [[11.115, 0.0, 0.0], [0.0, 11.115, 0.0], [0.0, 0.0, 30.885]], "sites_fractional": [["Ga", 0.0167, 0.996, 0.4538], ["Ga", 0.2247, 0.233, 0.444], ["Ga", 0.984, 0.4737, 0.4507], ["Ga", 0.2511, 0.756, 0.452], ["Ga", 0.4862, 0.9698, 0.4448], ["Ga", 0.764, 0.2818, 0.4512], ["Ga", 0.5235, 0.5016, 0.4498], ["Ga", 0.7298, 0.7269, 0.4495], ["P", 0.117, 0.3688, 0.4027], ["As", 0.378, 0.1233, 0.405], ["P", 0.127, 0.8724, 0.4052], ["As", 0.3708, 0.6151, 0.4092], ["P", 0.632, 0.3789, 0.4019], ["As", 0.8702, 0.1179, 0.4116], ["P", 0.6277, 0.8666, 0.4047], ["As", 0.876, 0.6221, 0.4058], ["Ga", 0.9964, 0.2388, 0.3609], ["Ga", 0.245, 0.9993, 0.3597], ["Ga", 0.0031, 0.749, 0.3607], ["Ga", 0.2432, 0.4965, 0.3608], ["Ga", 0.507, 0.252, 0.3599], ["Ga", 0.7476, 0.0008, 0.3613], ["Ga", 0.4982, 0.7422, 0.3611], ["Ga", 0.7485, 0.5049, 0.3585], ["P", 0.125, 0.125, 0.3149], ["As", 0.375, 0.375, 0.3149], ["P", 0.125, 0.625, 0.3149], ["As", 0.375, 0.875, 0.3149], ["P", 0.625, 0.125, 0.3149], ["As", 0.875, 0.375, 0.3149], ["P", 0.625, 0.625, 0.3149], ["As", 0.875, 0.875, 0.3149], ["Ga", 0.0044, 0.0, 0.2699], ["Ga", 0.2456, 0.25, 0.2699], ["Ga", 0.0044, 0.5, 0.2699], ["Ga", 0.2456, 0.75, 0.2699], ["Ga", 0.5044, 0.0, 0.2699], ["Ga", 0.7456, 0.25, 0.2699], ["Ga", 0.5044, 0.5, 0.2699], ["Ga", 0.7456, 0.75, 0.2699], ["P", 0.125, 0.375, 0.2249], ["As", 0.375, 0.125, 0.2249], ["P", 0.125, 0.875, 0.2249], ["As", 0.375, 0.625, 0.2249], ["P", 0.625, 0.375, 0.2249], ["As", 0.875, 0.125, 0.2249], ["P", 0.625, 0.875, 0.2249], ["As", 0.875, 0.625, 0.2249], ["Ga", 0.0044, 0.25, 0.1799], ["Ga", 0.2456, 0.0, 0.1799], ["Ga", 0.0044, 0.75, 0.1799], ["Ga", 0.2456, 0.5, 0.1799], ["Ga", 0.5044, 0.25, 0.1799], ["Ga", 0.7456, 0.0, 0.1799], ["Ga", 0.5044, 0.75, 0.1799], ["Ga", 0.7456, 0.5, 0.1799], ["P", 0.125, 0.125, 0.135], ["As", 0.375, 0.375, 0.135], ["P", 0.125, 0.625, 0.135], ["As", 0.375, 0.875, 0.135], ["P", 0.625, 0.125, 0.135], ["As", 0.875, 0.375, 0.135], ["P", 0.625, 0.625, 0.135], ["As", 0.875, 0.875, 0.135], ["Ga", 0.0032, 0.9992, 0.0889], ["Ga", 0.2455, 0.2498, 0.0912], ["Ga", 0.0026, 0.5082, 0.0918], ["Ga", 0.2453, 0.7517, 0.0877], ["Ga", 0.5027, 0.0045, 0.0897], ["Ga", 0.7428, 0.2488, 0.0896], ["Ga", 0.5066, 0.5031, 0.0881], ["Ga", 0.7425, 0.7506, 0.0896], ["P", 0.1312, 0.3884, 0.05], ["As", 0.3682, 0.1253, 0.0442], ["P", 0.12, 0.8746, 0.0397], ["As", 0.3818, 0.6347, 0.0415], ["P", 0.6267, 0.3725, 0.0423], ["As", 0.8746, 0.1275, 0.0441], ["P", 0.6294, 0.8865, 0.0448], ["As", 0.872, 0.6235, 0.045], ["Ga", 0.0042, 0.2717, 0.0085], ["Ga", 0.2088, 0.0377, 0.0002], ["Ga", 0.9814, 0.7559, 0.9961], ["Ga", 0.2715, 0.4803, 0.003], ["Ga", 0.4865, 0.26, 0.9997], ["Ga", 0.7728, 0.9808, 0.998], ["Ga", 0.5012, 0.7803, 0.9985], ["Ga", 0.7816, 0.4641, 0.0005], ["Al", 0.6278, 0.3149, 0.7696], ["O", 0.3877, 0.7688, 0.8719], ["O", 0.7458, 0.0202, 0.9398], ["Al", 0.1563, 0.1876, 0.9252], ["Ta", 0.6638, 0.5919, 0.8122], ["Al", 0.3474, 0.3798, 0.5288], ["O", 0.4703, 0.5384, 0.924], ["Al", 0.4507, 0.611, 0.8705], ["Al", 0.8671, 0.3367, 0.9176], ["O", 0.7168, 0.7663, 0.7927], ["O", 0.0007, 0.0752, 0.8017], ["Al", 0.1149, 0.3674, 0.5763], ["O", 0.8469, 0.5921, 0.8159], ["O", 0.4136, 0.124, 0.6355], ["Al", 0.8727, 0.7353, 0.7906], ["O", 0.4843, 0.6486, 0.8151], ["Al", 0.5595, 0.1536, 0.6205], ["O", 0.0132, 0.2566, 0.9118], ["Al", 0.324, 0.208, 0.6687], ["O", 0.5057, 0.9066, 0.8028], ["Ta", 0.6528, 0.1615, 0.9131], ["O", 0.6087, 0.1655, 0.7875], ["Al", 0.5786, 0.3224, 0.5365], ["Al", 0.6438, 0.0911, 0.5194], ["O", 0.6571, 0.4597, 0.5483], ["Al", 0.3852, 0.9138, 0.5212], ["Al", 0.315, 0.7159, 0.704], ["O", 0.6133, 0.7114, 0.5826], ["O", 0.0006, 0.9063, 0.5056], ["O", 0.6254, 0.6106, 0.8732], ["O", 0.9056, 0.372, 0.9756], ["Al", 0.5793, 0.7907, 0.7589], ["Ta", 0.456, 0.7167, 0.6076], ["O", 0.8362, 0.7605, 0.8959], ["O", 0.1337, 0.4168, 0.7093], ["Al", 0.8493, 0.9072, 0.915], ["O", 0.1132, 0.1255, 0.472], ["O", 0.5199, 0.2006, 0.8754], ["Al", 0.965, 0.4853, 0.8371], ["Al", 0.2535, 0.4876, 0.6825], ["O", 0.7502, 0.5563, 0.9512], ["O", 0.8918, 0.8794, 0.9721], ["O", 0.6273, 0.6131, 0.4785], ["O", 0.6038, 0.172, 0.5658], ["O", 0.6506, 0.2349, 0.4925], ["O", 0.634, 0.886, 0.7188], ["Al", 0.1085, 0.6981, 0.6307], ["O", 0.7956, 0.4261, 0.6419], ["O", 0.5807, 0.3026, 0.6375], ["Al", 0.6119, 0.6058, 0.9314], ["O", 0.8347, 0.61, 0.5746], ["O", 0.0157, 0.7954, 0.8088], ["O", 0.6644, 0.0587, 0.6465], ["O", 0.9565, 0.08, 0.64], ["Ta", 0.3095, 0.8891, 0.9149], ["O", 0.1678, 0.7511, 0.7264], ["Ta", 0.6982, 0.6203, 0.5413], ["Al", 0.4992, 0.5136, 0.7267], ["O", 0.1002, 0.5485, 0.8661], ["Al", 0.3178, 0.1641, 0.8656], ["O", 0.51, 0.0081, 0.5051], ["Ta", 0.3577, 0.7957, 0.8078], ["Ta", 0.5328, 0.07, 0.8283], ["O", 0.3174, 0.214, 0.7239], ["O", 0.2242, 0.5156, 0.9456], ["O", 0.9409, 0.0079, 0.884], ["O", 0.8686, 0.878, 0.676], ["O", 0.0409, 0.3657, 0.6289], ["O", 0.5496, 0.4936, 0.6727], ["Al", 0.0155, 0.8242, 0.7061], ["O", 0.2402, 0.6621, 0.803], ["O", 0.2027, 0.7448, 0.5086], ["O", 0.6666, 0.4276, 0.8082], ["O", 0.9857, 0.6099, 0.6486], ["O", 0.7671, 0.0067, 0.5094], ["O", 0.3361, 0.497, 0.8642], ["Al", 0.8512, 0.8904, 0.5298], ["O", 0.3761, 0.1771, 0.813], ["O", 0.2892, 0.2742, 0.9074], ["O", 0.17, 0.1815, 0.6548], ["O", 0.1064, 0.7125, 0.5744], ["O", 0.8151, 0.0801, 0.732], ["O", 0.947, 0.7136, 0.7405], ["Al", 0.9652, 0.0988, 0.745], ["O", 0.0721, 0.8352, 0.6529], ["O", 0.021, 0.2417, 0.7315], ["O", 0.3911, 0.8186, 0.5663], ["O", 0.7813, 0.7549, 0.5067], ["Al", 0.083, 0.3687, 0.767], ["O", 0.6595, 0.0308, 0.8641], ["O", 0.2271, 0.4623, 0.5505], ["O", 0.2323, 0.3759, 0.7923], ["O", 0.3501, 0.5617, 0.7194], ["Ta", 0.7434, 0.9821, 0.691], ["O", 0.3815, 0.3737, 0.977], ["Ta", 0.9749, 0.1573, 0.8583], ["O", 0.4444, 0.3415, 0.571], ["O", 0.6026, 0.6182, 0.7502], ["Al", 0.3461, 0.4271, 0.9203], ["O", 0.1547, 0.1359, 0.8674], ["Al", 0.1332, 0.6199, 0.917], ["Al", 0.2169, 0.5122, 0.8259], ["Al", 0.081, 0.9346, 0.7938], ["Al", 0.4644, 0.4132, 0.6245], ["O", 0.0418, 0.9583, 0.7374], ["Al", 0.0954, 0.6795, 0.771], ["Al", 0.0898, 0.1078, 0.6127], ["O", 0.7146, 0.3075, 0.9348], ["O", 0.4197, 0.7681, 0.6628], ["Al", 0.3525, 0.2844, 0.771], ["O", 0.3834, 0.854, 0.468], ["Al", 0.1896, 0.1324, 0.5223], ["O", 0.2331, 0.9083, 0.8066], ["O", 0.4693, 0.4101, 0.495], ["O", 0.28, 0.2535, 0.5025], ["O", 0.0007, 0.645, 0.9486], ["O", 0.1236, 0.1798, 0.9822], ["Al", 0.0768, 0.2911, 0.6799], ["O", 0.0119, 0.4768, 0.5597], ["O", 0.706, 0.3384, 0.7232], ["Al", 0.9568, 0.9248, 0.6238], ["O", 0.0897, 0.5617, 0.4801], ["O", 0.4115, 0.7784, 0.7481], ["O", 0.8702, 0.3822, 0.4762], ["O", 0.5498, 0.1512, 0.9611], ["O", 0.5969, 0.7419, 0.9551], ["O", 0.2469, 0.9866, 0.5276], ["O", 0.3285, 0.3724, 0.6529], ["O", 0.0921, 0.9671, 0.5863], ["O", 0.2189, 0.0261, 0.9389], ["O", 0.8875, 0.477, 0.889], ["O", 0.389, 0.8685, 0.9654], ["O", 0.4228, 0.5589, 0.6008], ["O", 0.2296, 0.6267, 0.6554], ["O", 0.9933, 0.3298, 0.8181], ["Ta", 0.9165, 0.5019, 0.6128], ["Al", 0.6711, 0.3857, 0.6727], ["Al", 0.1274, 0.8633, 0.5426], ["O", 0.8209, 0.2195, 0.8739], ["Al", 0.1296, 0.5981, 0.5322], ["O", 0.3792, 0.0126, 0.8743], ["O", 0.1243, 0.2091, 0.5673], ["O", 0.0622, 0.5259, 0.7865], ["Al", 0.8659, 0.6191, 0.9171], ["O", 0.19, 0.7699, 0.9163], ["O", 0.4804, 0.3784, 0.7586], ["O", 0.8653, 0.8695, 0.5839]]}, "definitions": "The barrier for holes is the channel's valence edge less the insulator's, and that for electrons is the insulator's conduction edge less the channel's. By our own rule, the glass's valence edge passes over one filled level for every 20 anions, which in oxides usually puts it 0.2 to 0.7 eV under the highest, and with nitrogen can put it further. Its conduction edge passes over up to as many empty levels that are spread over fewer than ten atoms.", "run_times": ["r²SCAN and HSE06 on the channel's crystal in our DFT code (8 atoms): 49 s on 16 vCPUs (AMD EPYC).", "melt, quench and vibrations of the glass with PET-MAD, 6 runs (119 atoms): 1,177 to 2,408 s each on 4 vCPUs (AMD EPYC, Intel Xeon).", "r²SCAN relaxation of the glass in our DFT code, 6 runs (119 atoms): 113 to 443 s each on 16 vCPUs (AMD EPYC, Intel Xeon).", "levels of the glass in our DFT code, once with HSE06 and twice with dielectric-dependent PBE0, 6 runs (119 atoms): 193 to 352 s each on 16 vCPUs (AMD EPYC, Intel Xeon).", "melt and quench of the insulator on the channel with PET-MAD, 10 runs (235 atoms): 700 to 1,373 s each on 16 vCPUs (AMD EPYC, Intel Xeon).", "r²SCAN relaxation of the stack in our DFT code, 10 runs (235 atoms): 227 to 734 s each on 16 vCPUs (Intel Xeon)."]}